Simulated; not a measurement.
{"formula": "MgRhF6", "space_group": "P312", "property": "band gap and magnetic moments under pressure", "method": {"name": "r²SCAN, from cells of slightly less and more volume with the shape and atoms relaxed, at 0 K", "program": "dft", "known_error": "In our tests of r²SCAN on nine mostly stiff crystals without moments, the gap's dE/d ln V was on average 1.0 eV from the measured one and its dE/dP 7 meV per GPa, though a soft crystal's error per GPa can be many times that, and those tests say nothing of a magnet's slopes."}, "notes": ["The remaining notes are on the crystal's structure and ground state.", "r²SCAN can choose the wrong magnetic order, or give one to a crystal that really has none."], "caution": "Some of these results are doubtful; see the notes after them.", "values": {"gap_slope_with_pressure_meV_per_GPa": -0.8, "gap_slope_with_log_volume_eV": 0.06, "least_direct_gap_slope_with_log_volume_eV": 0.13, "log_moment_slope_with_log_volume": 0.07, "hydrostatic_bulk_modulus_GPa": 70.0}, "structure": {"cell": {"a": 4.826, "c": 4.605}, "sites": [["Mg", "1a", 0, 0, 0], ["Rh", "1d", "1/3", "2/3", 0.5], ["F", "6l", 0.0154, 0.344, 0.2537]], "relaxed_in": "r²SCAN", "starting_structure": "a calculated one from the Alexandria database"}, "ground_state": {"method": "r²SCAN", "program": "dft", "energy_above_hull_meV_per_atom": 15, "band_gap_eV": 0.4, "magnetic_order": "antiferromagnetic"}, "notes_on_the_results": {"notes": ["With 2% less and more volume (steps of 0.02 in ln V), and the shape and atoms relaxed, in the same magnetic order, the pressure changes by +1.47 and −1.33 GPa, which is a bulk modulus of 70.0 GPa. Each 1% of volume changes a by 0.40% and c by 0.21%.", "The r²SCAN gap changes by −1 meV when squeezed and by +1 meV when stretched, so dE/d ln V is 0.06 eV and dE/dP is −0.8 meV per GPa.", "The least direct gap changes by −3 meV when squeezed and by +2 meV when stretched, so its dE/d ln V is 0.13 eV and its dE/dP is −1.9 meV per GPa.", "The integral of the spin density's size, which is 0.13 μB per atom, changes by −0.13% when squeezed and by +0.13% when stretched, so d ln m/d ln V is 0.07.", "A slope of under 1 eV in the volume is within the method's error, so even its sign is unsure.", "The remaining notes are on the crystal's structure and ground state.", "The crystal lies 15 meV per atom above another structure of this formula, one from the Materials Project in space group R-3.", "Without a U, the gap in r²SCAN of a compound with moments on an open d shell can be several times too narrow.", "The ground state leaves out spin–orbit coupling, which is strong on Rh, and can change or remove the moments, and with them the order and any gap."]}, "run_times": {"this_property": ["r²SCAN relaxation in a fixed cell, 5 runs (16 atoms, 256 k-points, spin-polarised): from 15 s (3 steps) to 20 s (4 steps) on 16 vCPUs, summing to 86 s.", "r²SCAN single point with band energies, 3 runs (16 atoms, 256 k-points, bands at 24 k-points, spin-polarised): 10 to 12 s each on 16 vCPUs (AMD EPYC), summing to 33 s.", "Together these used 32 vCPU-minutes."]}}